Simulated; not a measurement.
{"formula": "Ba3Sc2O5S", "space_group": "P4/mmm", "property": "lattice thermal conductivity", "of": {"temperature_K": 600}, "method": {"name": "the phonons' Boltzmann equation with three-phonon, four-phonon and isotope scattering, and wave-like tunnelling between branches, on forces from r²SCAN", "program": "The DFT code, phono3py 4.13 and FourPhonon 1.3, with our own scripts for the force constants", "known_error": "In our test of r²SCAN near 300 K on 7 crystals with such strongly damped phonons, it was typically a factor of 1.4 from the measured value, and mostly too low."}, "notes": ["The crystal is taken as perfectly ordered, and any mixing of its elements on one kind of site, as in a solid solution, would usually lower the conductivity, and greatly if their masses differ widely.", "The conductivity is a mean over directions, for the perfect lattice as it is at 0 K, whether or not that survives to this temperature.", "The force constants were fitted to the forces in 80 randomly displaced supercells, with Born charges found by perturbation theory with r²SCAN.", "The strongest bonds set the cubic forces' share, which says little of a loosely held atom.", "The carriers' medians are weighted by the heat that each mode carries, and that of the free path needn't be the product of the other two. These medians follow whichever modes still carry the heat, so more scattering can raise them.", "The carriers' speed along a direction is only its part that way, and the figures that name no direction are of the mean.", "Branches are counted from the lowest at each wavevector.", "The phonons' mesh has 845 wavevectors, and a listed mode's share of the heat is that of all its equivalent wavevectors together. The modes nearest Γ also stand for the longer waves that the mesh misses, so their shares, and those of the lowest frequencies, depend on the mesh. The four-phonon rates are sampled at random, so the lifetime and share of a mode that is scattered mostly that way can be far off.", "Tunnelling between branches is in the conductivity, and is left out of the shares of the heat and of the medians.", "An element's sites are numbered in the order in which the structure lists them.", "Wavevectors q are in the reciprocal axes of the conventional cell.", "The remaining notes are on the crystal's structure and ground state.", "The gap in r²SCAN is typically 20 to 30% too narrow, by our tests."], "caution": "Some of these results are doubtful; see the notes after them.", "values": {"conductivity_W_per_m_K": 1.9, "conductivity_by_axis_W_per_m_K": {"a": 2.3, "b": 2.3, "c": 1.0}, "isotopically_pure_conductivity_W_per_m_K": 1.9, "conductivity_in_100_nm_grains_W_per_m_K": 1.7, "conductivity_by_axis_within_one_100_nm_grain_W_per_m_K": {"a": 2.1, "b": 2.1, "c": 0.89}, "frequency_below_which_heat_is_carried_in_100_nm_grains_cm-1": {"50%": 111, "90%": 381}, "percent_of_heat_by_the_lowest_three_branches_in_100_nm_grains": 39, "lattice_thermal_diffusivity_mm2_per_s": 0.85, "isochoric_heat_capacity_MJ_per_m3_K": 2.22, "heat_carriers": {"median_free_path_nm": 2.3, "median_speed_km_per_s": 2.6, "median_lifetime_ps": 1.6, "percent_of_heat_capacity_that_carries_half_the_heat": 4.2}, "heat_carriers_along_the_best_direction": {"median_speed_km_per_s": 2.3, "median_lifetime_ps": 1.3, "percent_of_heat_capacity_that_carries_half_the_heat": 2.5}, "heat_carriers_along_the_worst_direction": {"median_speed_km_per_s": 2.0, "median_lifetime_ps": 4.0, "percent_of_heat_capacity_that_carries_half_the_heat": 0.34}, "frequency_below_which_heat_is_carried_cm-1": {"50%": 84, "90%": 366}, "percent_of_heat_by_frequency_cm-1": {"0 to 50": 33, "50 to 100": 22, "100 to 150": 5, "150 to 200": 4, "200 to 250": 8, "250 to 300": 8, "300 to 350": 9, "350 to 400": 4, "400 to 450": 3, "over 450": 5}, "percent_of_heat_by_branch": {"1": 12, "2": 18, "3": 15, "4": 2, "5": 3, "6": 1, "7 to 33": 48}, "modes_that_carry_the_most_heat": [{"branch": 3, "at": "q = (1/13, 0, 0)", "equivalent_wavevectors": 4, "frequency_cm-1": 35, "speed_km_per_s": 5.4, "lifetime_ps": 15, "percent_of_heat": 5.6}, {"branch": 1, "at": "q = (1/13, 0, 1/5)", "equivalent_wavevectors": 8, "frequency_cm-1": 23, "speed_km_per_s": 2.6, "lifetime_ps": 22, "percent_of_heat": 3.2}, {"branch": 2, "at": "q = (1/13, 0, 0)", "equivalent_wavevectors": 4, "frequency_cm-1": 24, "speed_km_per_s": 3.6, "lifetime_ps": 16, "percent_of_heat": 2.8}, {"branch": 3, "at": "q = (1/13, 1/13, 0)", "equivalent_wavevectors": 4, "frequency_cm-1": 53, "speed_km_per_s": 5.4, "lifetime_ps": 7.9, "percent_of_heat": 2.5}, {"branch": 2, "at": "q = (1/13, 0, 1/5)", "equivalent_wavevectors": 8, "frequency_cm-1": 27, "speed_km_per_s": 3.3, "lifetime_ps": 9.3, "percent_of_heat": 2.1}, {"branch": 3, "at": "q = (0, 0, 1/5)", "equivalent_wavevectors": 2, "frequency_cm-1": 26, "speed_km_per_s": 4.3, "lifetime_ps": 17, "percent_of_heat": 1.9}, {"branch": 3, "at": "q = (1/13, 1/13, 1/5)", "equivalent_wavevectors": 8, "frequency_cm-1": 54, "speed_km_per_s": 4.8, "lifetime_ps": 3.1, "percent_of_heat": 1.4}, {"branch": 3, "at": "q = (1/13, 0, 1/5)", "equivalent_wavevectors": 8, "frequency_cm-1": 39, "speed_km_per_s": 4.3, "lifetime_ps": 3.5, "percent_of_heat": 1.3}], "heat_capacity_weighted_anharmonic_linewidth_percent_of_frequency": 6.1, "cubic_forces_at_classical_thermal_displacements_percent_of_harmonic": 20, "four_phonon_percent_of_heat_carrying_phonons_scattering": 16, "tunnelling_percent_of_conductivity": 20}, "structure": {"cell": {"a": 4.145, "c": 11.433}, "sites": [["Ba", "1a", 0, 0, 0], ["Ba", "2g", 0, 0, 0.3479], ["Sc", "2h", 0.5, 0.5, 0.1733], ["O", "1c", 0.5, 0.5, 0], ["O", "4i", 0, 0.5, 0.1979], ["S", "1d", 0.5, 0.5, 0.5]], "relaxed_in": "r²SCAN", "starting_structure": "a calculated one, made by putting other elements into a structure from the Materials Project or the Crystallography Open Database and relaxing it with the learned potential PET-OMat"}, "ground_state": {"method": "r²SCAN", "program": "dft", "energy_above_hull_meV_per_atom": 0, "magnetic_order": "none"}, "notes_on_the_results": {"notes": ["The conductivity would be 17% higher without four-phonon scattering, and 1% lower in the relaxation-time approximation.", "Our own correction for the longest sound waves, which phono3py's mesh samples poorly, gives 8% of the conductivity.", "The grains' walls are taken to scatter every phonon. The conductivity in grains includes 0.38 W/(m K) of tunnelling, which was calculated again with the walls' scattering added to the modes' widths. The values by axis within one grain include tunnelling.", "Tunnelling isn't calculated again for the mean values without four-phonon scattering and with one isotope of each element, but is held at 0.38 W/(m K).", "By the fitted force constants, the lowest optical mode at Γ is 60 cm⁻¹, moving the atoms mostly perpendicular to c, with 86% of its kinetic energy on Ba (86% on Ba2); and the lowest mode of the waves that double the cell, at Z, is 24 cm⁻¹, moving the atoms mostly perpendicular to c, with 73% of its kinetic energy on Ba (45% on Ba2 and 28% on Ba1), 15% on Sc and 12% on O. Under 40 cm⁻¹ the fit can be off by tens of cm⁻¹, and can hide a weak instability. A mode can be low because its atoms are heavy, so these shares needn't show which atom is held most loosely.", "At 600 K its phonons are strongly damped. Heat then also shifts their frequencies, which is left out, and can change the value by a third or more.", "A separate calculation of its harmonic spectrum, by frozen waves, found no imaginary mode at its own wavevectors."]}, "run_times": {"this_property": ["Drawing of randomly displaced supercells: 2 s on 4 vCPUs (Intel Xeon).", "r²SCAN single point, 68 runs: from 11 s (44 atoms, 3 k-points) to 25 s (55 atoms, 4 k-points) on 4 vCPUs (AMD EPYC), summing to 19 min.", "r²SCAN single point, 16 runs: from 8 s (44 atoms, 2×2×2 k-mesh) to 13 s (55 atoms, 2×2×2 k-mesh) on 16 vCPUs (AMD EPYC), summing to 2.7 min.", "r²SCAN DFPT permittivity and Born charges with their ground state (11 atoms, 50 k-points, further k-points of its own for the field's response): 29 s on 4 vCPUs (AMD EPYC).", "phono3py and FourPhonon, phonon Boltzmann transport with three-phonon scattering and randomly sampled four-phonon processes, after a fit of force constants to given forces (11 atoms, 845 three-phonon q-points): 2.5 min on 16 vCPUs (Intel Xeon).", "Together these used 2.7 vCPU-hours."]}}